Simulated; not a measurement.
{"formula": "PdIrSe6", "space_group": "P-1", "property": "Bader charges", "method": {"name": "r²SCAN+rVV10, with Bader's analysis of the density", "program": "our DFT code", "known_error": "In our tests on over 100 crystals, our DFT code's and VASP's mean charges of an element differed by 0.01 e in the median, and by about 0.3 e at most, in perchlorates, where our DFT code's match a calculation with all the electrons."}, "notes": ["A Bader charge is not an oxidation state: in a salt it's usually smaller, and in an alloy it also counts how the atoms share the space.", "Our own script averages the atoms' charges, and gives any maximum of the density on a bond between two like atoms of a non-metal or metalloid to those atoms.", "The values leave out spin–orbit coupling.", "The remaining notes are on the crystal's structure and ground state.", "r²SCAN+rVV10 can choose the wrong magnetic order, or give one to a crystal that really has none."], "caution": "The crystal's structure or ground state is in some doubt; see the notes after the results.", "structure": {"cell": {"a": 5.903, "b": 5.888, "c": 5.911, "alpha": 100.33, "beta": 113.24, "gamma": 91.11}, "sites": [["Pd", "1a", 0, 0, 0], ["Ir", "1e", 0.5, 0.5, 0], ["Se", "2i", 0.0601, 0.3556, 0.8666], ["Se", "2i", 0.329, 0.8594, 0.8666], ["Se", "2i", 0.4416, 0.3426, 0.5634]], "relaxed_in": "r²SCAN+rVV10", "starting_structure": "a calculated one from the Alexandria database"}, "values": {"mean_charges_e": {"Pd": 0.18, "Ir": 0.25, "Se": -0.07}, "mean_basin_volumes_Å3": {"Pd": 20.5, "Ir": 17.0, "Se": 24.6}}, "ground_state": {"method": "r²SCAN+rVV10", "program": "our DFT code", "energy_above_hull_meV_per_atom": 40, "magnetic_order": "antiferromagnetic"}, "notes_on_the_results": {"notes": ["The remaining notes are on the crystal's structure and ground state.", "The ground state's band edges weren't searched for again with spin–orbit coupling, so its gap with that may be too wide.", "In r²SCAN+rVV10, a gap as narrow as this crystal's is often half the real one, or less."]}, "run_times": {"this_property": ["Our DFT code, r²SCAN+rVV10 single point with Bader charges (16 atoms, 288 k-points, spin-polarised): 1.7 min on 16 vCPUs (AMD EPYC)."]}}